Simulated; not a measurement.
{"formula": "KSb5S8", "space_group": "Pc", "property": "the gap in a hybrid made for molecules, with unscreened exchange at long range", "method": {"name": "a long-range corrected hybrid, starting from the crystal as relaxed in r²SCAN+rVV10", "program": "dft", "settings": {"hybrid": "CAM-B3LYP"}, "run_in": "CAM-B3LYP", "as_run": ["The DFT code calculated the crystal as relaxed in r²SCAN+rVV10, with no atom moved, in CAM-B3LYP, which has 19% exact exchange at short range and 65% at long range, with parameters fitted to molecules."], "in_general": "CAM-B3LYP (Yanai et al., 2004) and LC-ωPBE (Vydrov and Scuseria, 2006) lack a crystal's screening. Spin–orbit coupling and zero-point motion are left out. Allowing for those, in our tests CAM-B3LYP's gaps were 1 to 3 eV too wide in semiconductors and main-group oxides, and LC-ωPBE's 4 to 5, reaching 5 and 7 with partly filled d shells. CAM-B3LYP was within about 1 eV in alkali halides and alkaline-earth fluorides. The DFT code gives the levels and the moments. Our own scripts find the band edges, taking levels between the k-mesh's points from a like hybrid of shorter range."}, "notes": ["The DFT code calculated the crystal as relaxed in r²SCAN+rVV10, with no atom moved, in CAM-B3LYP, which has 19% exact exchange at short range and 65% at long range, with parameters fitted to molecules."], "structure": {"cell": {"a": 8.183, "b": 19.437, "c": 12.074, "beta": 131.16}, "sites": [["K", "2a", 0, 0.0507, 0], ["K", "2a", 0.0763, 0.441, 0.2703], ["Sb", "2a", 0.0549, 0.1294, 0.734], ["Sb", "2a", 0.2591, 0.2606, 0.2551], ["Sb", "2a", 0.2812, 0.2274, 0.5612], ["Sb", "2a", 0.4449, 0.3709, 0.0579], ["Sb", "2a", 0.4847, 0.0457, 0.4684], ["Sb", "2a", 0.5005, 0.4574, 0.7193], ["Sb", "2a", 0.6723, 0.1505, 0.2956], ["Sb", "2a", 0.68, 0.214, 0.0029], ["Sb", "2a", 0.8725, 0.2888, 0.8129], ["Sb", "2a", 0.9149, 0.3519, 0.5328], ["S", "2a", 0.0357, 0.1587, 0.2137], ["S", "2a", 0.0596, 0.4011, 0.8543], ["S", "2a", 0.077, 0.1105, 0.5429], ["S", "2a", 0.0961, 0.4606, 0.5517], ["S", "2a", 0.2483, 0.2781, 0.7317], ["S", "2a", 0.2973, 0.2243, 0.0818], ["S", "2a", 0.413, 0.0817, 0.9563], ["S", "2a", 0.4718, 0.4033, 0.2644], ["S", "2a", 0.513, 0.3423, 0.6034], ["S", "2a", 0.5118, 0.0355, 0.2797], ["S", "2a", 0.5509, 0.4927, 0.0547], ["S", "2a", 0.6286, 0.1972, 0.4648], ["S", "2a", 0.6517, 0.1661, 0.8058], ["S", "2a", 0.8562, 0.323, 0.0057], ["S", "2a", 0.8681, 0.0172, 0.6853], ["S", "2a", 0.914, 0.2936, 0.3518]], "relaxed_in": "r²SCAN+rVV10", "starting_structure": "a calculated one from the Materials Project"}, "values": {"band_gap_by_CAM-B3LYP_in_eV": 4.75}, "notes_on_the_results": {"notes": ["Band gap (CAM-B3LYP): 4.75 eV, indirect, from a point near k = (0.26, 0, 0.16) to a point near k = (0.17, 0.03, 0.15). At their nearest, the two edges' k-points lie 0.09 Å⁻¹ apart. The least direct gap is 4.77 eV, at a point near k = (0.23, 0.06, 0.14). r²SCAN+rVV10's own gap is 1.77 eV, and its least direct gap is 1.79 eV. Here k is in the reciprocal axes of the conventional cell."]}, "run_times": {"this_calculation": ["CAM-B3LYP single point (56 atoms, 4 k-points): 12 min on 32 vCPUs (Intel Xeon).", "The DFT code, double-range-separated hybrid single point with band energies (56 atoms, 4 k-points, bands at 9 k-points): 75 min on 32 vCPUs (Intel Xeon).", "Together these used 46 vCPU-hours."]}}